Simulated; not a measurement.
{"formula": "Cd2TeS", "space_group": "R3m", "property": "effective masses", "method": {"name": "r²SCAN+rVV10 without spin–orbit coupling or phonons, as the bare bands' conductivity masses, averaged over each edge's carriers at 300 K", "program": "The DFT code and BoltzTraP2 26.3.1", "known_error": "In our tests against HSE06 with spin–orbit coupling, r²SCAN's mean masses were 8% off for the electrons of 12 semiconductors and 13% off for the holes of nine, which were mostly too light."}, "notes": ["A carrier's mass is the harmonic mean over directions.", "The distance to the next band is the least at one k-point, among the states within 0.1 eV of the edge.", "Spin–orbit coupling on its heavy atoms can change the masses markedly.", "Spin–orbit coupling splits a degenerate valence top, and can make the holes' density-of-states mass lighter.", "The remaining notes are on the crystal's structure and ground state.", "The ground state's two gaps alone don't show whether spin–orbit coupling has inverted the bands.", "With spin–orbit coupling a gap in r²SCAN+rVV10 is usually too narrow, unless the bands are inverted, so it needn't be nearer the real one than the gap without."], "caution": "The crystal's structure or ground state is in some doubt; see the notes after the results.", "values": {"electron_mass_mₑ": 0.13, "electron_masses_by_direction_mₑ": {"in the ab plane": 0.12, "along c": 0.14}, "electron_density_of_states_mass_mₑ": 0.11, "effective_density_of_conduction_states_at_300_K_per_cm3": 9.7e+17, "conduction_bottom_at": "Γ", "distance_to_the_next_conduction_band_eV": 2.27, "hole_mass_mₑ": 0.59, "hole_masses_by_direction_mₑ": {"in the ab plane": 0.42, "along c": 3.6}, "hole_density_of_states_mass_mₑ": 1.4, "effective_density_of_valence_states_at_300_K_per_cm3": 4.2e+19, "valence_top_at": "Γ", "distance_to_the_next_valence_band_eV": 0.0}, "structure": {"cell": {"a": 4.365, "c": 21.5}, "sites": [["Cd", "3a", 0, 0, 0], ["Cd", "3a", 0, 0, 0.4827], ["Te", "3a", 0, 0, 0.6138], ["S", "3a", 0, 0, 0.1175]], "relaxed_in": "r²SCAN+rVV10", "starting_structure": "a calculated one from the Alexandria database"}, "ground_state": {"method": "r²SCAN+rVV10", "program": "dft", "energy_above_hull_meV_per_atom": 52, "magnetic_order": "none"}, "notes_on_the_results": {"notes": ["Two bands meet at the valence top.", "The remaining notes are on the crystal's structure and ground state.", "Another structure of this formula, one from Alexandria in space group I-42d, lies 33 meV per atom below the crystal.", "In r²SCAN+rVV10, a gap as narrow as this crystal's is often half the real one, or less."]}, "run_times": {"this_property": ["r²SCAN+rVV10 single point with band energies, 4 runs (4 atoms, 196 k-points): from 13 s (bands at 102 k-points) to 16 s (bands at 241 k-points) on 4 vCPUs (AMD EPYC), summing to 59 s.", "r²SCAN+rVV10 single point with band energies, 2 runs (4 atoms, 196 k-points, bands at 320 k-points): 8 s each on 16 vCPUs (AMD EPYC).", "BoltzTraP2, band interpolation and Boltzmann transport (4 atoms, 3 bands, 544 irreducible k-points): 34 s on 4 vCPUs (AMD EPYC).", "Together these used 10 vCPU-minutes."]}}